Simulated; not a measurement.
{"material": "amorphous SiO₂/largely crystalline HfO₂ with an oxide layer of 75% W and 25% Na", "family": "dipole layers between amorphous silica and largely crystalline hafnia", "design": {"dopant": "W", "codopant": "Na", "share": 25}, "added_cations_1e14_per_cm2": {"Na": 1.81, "W": 5.44}, "method": "Learned potentials made this structure. NEP89 quenched the two films, and PET-MAD relaxed them, and then, with every mass set to 25 u, melted the middle of the stack at 5000 K, held it at 3200 K for 4.5 ps, cooled it to 1400 K in 9 ps and then to 100 K, and relaxed it. r²SCAN at 500 eV (PAW, Γ point, dipole correction) then relaxed it for up to 12 steps, towards 0.12 eV/Å. Atoms tagged 0 stayed where the potentials put them, and those tagged 2 moved as one body. The undoped stacks' and crystalline oxides' values were calculated beforehand in the DFT code, with the same PAW files. A threshold shift is the vacuum step of a blank, which is the same stack with a layer of HfO₂, less this stack's.", "check_against_measurements": "This method missed its check: for six elements, differences between mean shifts were 0.32 V off, where 0.25 was allowed and predicting no change gives 0.44. That supports a large change's direction, and not its size. The other quantities are unchecked. No measured shift was compared for Na. No measured shift was compared for W.", "limits": "There is no silicon channel, gate metal or fixed charge, and the layer was put at the interface by hand. The potentials have no explicit long-range electrostatics. PET-MAD's energies favour large dipoles more than r²SCAN's do, so it probably exaggerates differences between layers. The slab's free faces can set its gap. The melt's height is fixed by an assumed volume for each oxide, which the added thickness mostly repeats.", "note": "This is one small glass. Its step scatters from glass to glass by 0.6 to 1.2 V, depending on the layer, so only the mean of many is a prediction. A state's shares are as the DFT code divides it among the atoms, and another division would give other shares.", "zero_of_the_shifts": "The blank only adds HfO₂ to HfO₂, which should shift nothing, yet its vacuum step lies 0.26 ± 0.05 V from that of the stack with no layer, for an unknown cause. So the zero of these shifts is unsure by about that much, and those from the blank were mostly more negative than the measured ones.", "threshold_shift_of_all_cells_V": {"mean": -0.614, "standard_error": 0.08, "cells": 126, "mean_from_the_stack_with_no_layer": -0.355}, "r2SCAN": {"vacuum_step_hafnia_less_silica_eV": 0.532, "slab_gap_eV": 2.748, "highest_filled_state_shares": {"Si": 0.0, "O": 0.95, "Hf": 0.05, "W": 0.0, "Na": 0.0}, "lowest_empty_state_shares": {"Si": 0.01, "O": 0.37, "Hf": 0.01, "W": 0.61, "Na": 0.0}, "threshold_shift_V": -2.507, "largest_force_left_eV_per_angstrom": 0.086, "dopants": {"Na": {"effective_coordination_number": 4.83, "oxygen_bond_angstrom": 2.514, "share_of_its_oxygens_on_Si": 0.55, "share_of_its_oxygens_on_Hf": 0.36}, "W": {"effective_coordination_number": 4.56, "oxygen_bond_angstrom": 1.836, "share_of_its_oxygens_on_Si": 0.29, "share_of_its_oxygens_on_Hf": 0.33}}, "Si_O_Si_bridges": 45, "oxygens_on_one_Si": 7, "O_O_bonds": 0}, "structure_from_the_learned_potentials": {"cell_angstrom": [10.5, 10.5, 30.0], "elements": "Si Si O O O Si O Si Si O O Si O O Si O O O O O O Si O O Si Si Si Si O O O Si O O O O Si O Si O O O O O Si O O O Si O O Si O Si O O Si O O O Si O Si O O O O O Si O Si O O O O Hf O Hf O Hf O O Hf O Hf Hf O O Hf O O O Hf O Hf O Hf O O O Hf O Hf O Hf Hf O Hf O O O O O O O O O O O O Hf O O O O Hf Hf O O Hf O O O Hf Hf Hf O Hf O O Hf O O O O O O O O O O O O W Na Na W O O W W O O O O O O O W O W", "tags": "011011000100011110110110101111011001110111111100100100111010000011000100212111112222122221121212211111221112212111212121221212121222212221112211111111111111111111111111111", "positions_angstrom": [[5.265, 9.789, 6.159], [7.643, 5.699, 9.235], [0.945, 5.578, 13.357], [4.364, 3.748, 6.564], [8.674, 5.046, 10.33], [1.499, 4.213, 12.632], [2.082, 4.79, 7.215], [4.171, 7.804, 8.173], [0.012, 1.104, 6.886], [4.526, 9.947, 11.414], [4.382, 6.175, 7.892], [0.307, 8.926, 5.894], [2.952, 1.602, 7.369], [9.448, 10.058, 14.571], [9.012, 9.142, 11.2], [8.051, 2.826, 12.511], [7.042, 5.625, 12.595], [5.263, 8.869, 7.537], [9.558, 2.508, 10.389], [8.449, 0.232, 11.206], [6.665, 4.502, 8.685], [4.121, 8.352, 11.326], [1.785, 2.923, 9.106], [0.81, 10.486, 5.998], [0.51, 10.071, 15.033], [8.231, 9.89, 6.131], [1.486, 9.246, 12.434], [6.795, 6.977, 11.76], [3.096, 4.347, 12.362], [2.035, 0.235, 12.07], [0.596, 0.721, 8.384], [7.287, 4.098, 13.324], [1.139, 2.965, 13.577], [3.448, 6.298, 5.523], [4.139, 8.991, 5.233], [7.876, 8.22, 11.934], [3.396, 0.631, 11.326], [6.986, 2.165, 10.26], [2.056, 1.378, 8.702], [2.613, 8.183, 11.901], [9.176, 8.491, 9.699], [9.582, 7.529, 14.055], [6.771, 6.717, 10.137], [5.664, 3.652, 13.107], [9.979, 4.073, 10.22], [4.046, 1.963, 11.874], [1.498, 8.148, 5.104], [10.365, 4.466, 8.691], [8.298, 1.899, 11.208], [6.758, 9.815, 5.473], [2.825, 8.132, 7.314], [6.032, 3.315, 9.585], [8.307, 6.558, 7.984], [2.994, 7.885, 5.706], [4.084, 8.024, 9.739], [2.996, 0.626, 9.747], [4.46, 3.53, 12.077], [8.932, 0.849, 6.523], [1.457, 9.216, 14.033], [9.318, 9.075, 5.205], [3.603, 5.219, 6.784], [0.397, 2.699, 6.776], [4.455, 2.186, 7.171], [5.073, 0.924, 6.334], [5.03, 4.01, 10.618], [0.677, 4.334, 11.235], [5.297, 2.321, 8.57], [10.45, 8.149, 7.313], [1.056, 3.74, 7.884], [5.284, 7.532, 12.068], [9.045, 8.014, 8.142], [8.076, 9.159, 7.564], [2.052, 5.677, 24.837], [5.524, 1.848, 21.012], [9.048, 5.677, 24.833], [9.219, 8.443, 19.501], [5.068, 0.259, 16.451], [3.803, 5.942, 20.81], [6.649, 10.23, 18.88], [7.213, 0.728, 20.665], [9.041, 2.867, 24.893], [2.047, 0.426, 24.843], [0.299, 1.718, 24.471], [0.303, 0.465, 22.887], [8.869, 3.504, 19.526], [9.054, 9.556, 23.373], [9.053, 0.428, 24.845], [0.298, 3.191, 23.085], [3.8, 6.966, 24.469], [0.239, 4.273, 15.685], [8.857, 4.857, 13.895], [5.549, 8.116, 24.896], [7.301, 6.097, 20.841], [5.545, 0.426, 24.829], [2.058, 8.515, 19.574], [7.308, 0.459, 22.887], [2.051, 4.304, 23.366], [3.014, 3.471, 15.407], [2.118, 4.543, 21.137], [2.045, 9.86, 21.263], [5.554, 3.357, 19.569], [5.51, 7.092, 21.117], [9.045, 4.302, 23.367], [7.286, 5.713, 22.887], [0.361, 5.848, 20.738], [3.707, 0.821, 20.702], [0.242, 4.264, 19.372], [5.543, 4.306, 23.37], [2.052, 2.868, 24.894], [9.168, 7.041, 21.012], [2.05, 8.119, 24.895], [3.972, 6.498, 15.972], [2.13, 5.295, 17.851], [1.811, 1.854, 20.449], [7.304, 8.437, 23.084], [3.87, 2.166, 19.126], [5.545, 5.674, 24.848], [8.901, 9.799, 21.07], [3.788, 0.457, 22.882], [9.001, 4.574, 21.264], [5.55, 9.548, 23.366], [5.542, 2.867, 24.894], [2.014, 7.083, 21.055], [3.801, 8.433, 23.076], [5.62, 9.828, 21.215], [3.795, 1.717, 24.463], [2.245, 3.551, 19.133], [3.797, 3.181, 23.068], [5.558, 4.558, 21.278], [7.299, 6.966, 24.471], [0.303, 8.437, 23.074], [0.304, 5.714, 22.882], [7.292, 3.187, 23.074], [0.303, 0.61, 20.806], [0.303, 6.97, 24.465], [2.051, 9.554, 23.368], [3.804, 5.71, 22.885], [5.424, 8.509, 19.62], [9.198, 1.825, 20.66], [0.35, 9.841, 19.274], [7.295, 1.72, 24.465], [9.055, 8.116, 24.897], [3.783, 7.328, 19.306], [7.253, 4.762, 19.35], [3.725, 9.891, 19.333], [5.804, 3.357, 17.366], [3.989, 4.644, 19.287], [8.735, 3.53, 17.379], [5.592, 8.36, 17.499], [7.22, 9.048, 15.42], [2.376, 8.401, 17.492], [9.086, 6.689, 16.207], [0.22, 9.078, 16.311], [2.503, 6.71, 16.819], [6.312, 10.446, 9.542], [3.002, 0.466, 17.334], [1.429, 2.889, 15.598], [1.531, 2.552, 17.429], [0.01, 9.072, 11.797], [7.298, 2.837, 16.602], [10.137, 5.885, 14.632], [1.226, 0.965, 15.381], [7.265, 2.19, 19.197], [8.515, 8.98, 17.529], [7.561, 1.071, 16.556], [0.341, 7.263, 19.165], [1.176, 6.654, 15.601], [7.317, 7.67, 19.48], [8.988, 8.503, 15.787], [7.214, 3.517, 14.933], [6.421, 9.836, 16.989]]}, "structure_after_r2SCAN": {"cell_angstrom": [10.5, 10.5, 30.0], "elements": "Si Si O O O Si O Si Si O O Si O O Si O O O O O O Si O O Si Si Si Si O O O Si O O O O Si O Si O O O O O Si O O O Si O O Si O Si O O Si O O O Si O Si O O O O O Si O Si O O O O Hf O Hf O Hf O O Hf O Hf Hf O O Hf O O O Hf O Hf O Hf O O O Hf O Hf O Hf Hf O Hf O O O O O O O O O O O O Hf O O O O Hf Hf O O Hf O O O Hf Hf Hf O Hf O O Hf O O O O O O O O O O O O W Na Na W O O W W O O O O O O O W O W", "tags": "011011000100011110110110101111011001110111111100100100111010000011000100212111112222122221121212211111221112212111212121221212121222212221112211111111111111111111111111111", "positions_angstrom": [[5.265, 9.789, 6.159], [7.619, 5.72, 9.235], [0.847, 5.644, 13.376], [4.364, 3.748, 6.564], [8.668, 5.105, 10.323], [1.417, 4.271, 12.685], [2.082, 4.79, 7.215], [4.171, 7.804, 8.173], [0.012, 1.104, 6.886], [4.459, 9.973, 11.445], [4.382, 6.175, 7.892], [0.307, 8.926, 5.894], [2.952, 1.602, 7.369], [9.284, 10.131, 14.614], [8.953, 9.179, 11.188], [8.032, 2.873, 12.55], [6.991, 5.661, 12.549], [5.263, 8.869, 7.537], [9.493, 2.555, 10.383], [8.394, 0.276, 11.192], [6.665, 4.502, 8.685], [4.04, 8.382, 11.334], [1.791, 2.924, 9.096], [0.81, 10.486, 5.998], [0.345, 10.152, 15.059], [8.231, 9.89, 6.131], [1.399, 9.304, 12.465], [6.727, 7.006, 11.731], [3.024, 4.382, 12.394], [1.957, 0.282, 12.061], [0.596, 0.721, 8.384], [7.246, 4.152, 13.358], [1.034, 3.029, 13.616], [3.448, 6.298, 5.523], [4.139, 8.991, 5.233], [7.784, 8.273, 11.882], [3.337, 0.667, 11.355], [6.921, 2.229, 10.326], [2.056, 1.378, 8.702], [2.534, 8.242, 11.923], [9.166, 8.506, 9.694], [9.477, 7.612, 14.103], [6.717, 6.741, 10.102], [5.622, 3.707, 13.065], [9.955, 4.11, 10.227], [3.991, 2.003, 11.88], [1.498, 8.148, 5.104], [10.365, 4.466, 8.691], [8.255, 1.951, 11.244], [6.758, 9.815, 5.473], [2.825, 8.132, 7.314], [5.982, 3.349, 9.6], [8.307, 6.558, 7.984], [2.994, 7.885, 5.706], [4.024, 8.069, 9.732], [2.99, 0.644, 9.758], [4.388, 3.581, 12.076], [8.932, 0.849, 6.523], [1.324, 9.317, 14.056], [9.318, 9.075, 5.205], [3.603, 5.219, 6.784], [0.397, 2.699, 6.776], [4.455, 2.186, 7.171], [5.073, 0.924, 6.334], [4.921, 4.037, 10.581], [0.648, 4.359, 11.244], [5.297, 2.321, 8.57], [10.45, 8.149, 7.313], [1.056, 3.74, 7.884], [5.207, 7.541, 12.037], [9.045, 8.014, 8.142], [8.076, 9.159, 7.564], [1.846, 5.746, 24.949], [5.318, 1.917, 21.119], [8.842, 5.746, 24.946], [9.021, 8.5, 19.635], [4.91, 0.265, 16.534], [3.605, 5.999, 20.922], [6.481, 10.288, 18.965], [7.012, 0.796, 20.786], [8.835, 2.936, 25.005], [1.841, 0.495, 24.955], [0.093, 1.787, 24.583], [0.097, 0.534, 22.999], [8.669, 3.566, 19.629], [8.848, 9.624, 23.486], [8.847, 0.497, 24.957], [0.092, 3.26, 23.197], [3.594, 7.035, 24.581], [0.103, 4.347, 15.726], [8.757, 4.942, 13.927], [5.344, 8.185, 25.008], [7.098, 6.153, 20.951], [5.339, 0.495, 24.942], [1.853, 8.567, 19.696], [7.102, 0.528, 22.999], [1.845, 4.373, 23.478], [2.875, 3.543, 15.471], [1.917, 4.602, 21.235], [1.849, 9.922, 21.37], [5.355, 3.418, 19.671], [5.305, 7.166, 21.222], [8.839, 4.371, 23.479], [7.08, 5.782, 22.999], [0.153, 5.904, 20.849], [3.515, 0.871, 20.811], [0.046, 4.312, 19.482], [5.337, 4.375, 23.482], [1.846, 2.937, 25.006], [8.969, 7.109, 21.137], [1.844, 8.188, 25.007], [3.826, 6.565, 16.122], [1.92, 5.366, 17.941], [1.607, 1.908, 20.534], [7.098, 8.506, 23.196], [3.674, 2.215, 19.224], [5.339, 5.743, 24.96], [8.705, 9.868, 21.188], [3.582, 0.526, 22.994], [8.793, 4.638, 21.363], [5.345, 9.617, 23.478], [5.336, 2.936, 25.006], [1.812, 7.141, 21.168], [3.595, 8.502, 23.188], [5.419, 9.902, 21.308], [3.589, 1.786, 24.575], [2.049, 3.608, 19.249], [3.591, 3.25, 23.18], [5.36, 4.628, 21.376], [7.093, 7.035, 24.583], [0.097, 8.506, 23.186], [0.098, 5.783, 22.994], [7.086, 3.256, 23.187], [0.104, 0.667, 20.922], [0.097, 7.039, 24.577], [1.846, 9.623, 23.48], [3.598, 5.779, 22.997], [5.23, 8.562, 19.724], [9.02, 1.888, 20.749], [0.152, 9.89, 19.392], [7.09, 1.789, 24.577], [8.849, 8.185, 25.009], [3.581, 7.379, 19.406], [7.052, 4.823, 19.448], [3.533, 9.943, 19.443], [5.651, 3.396, 17.44], [3.78, 4.698, 19.392], [8.553, 3.56, 17.476], [5.44, 8.385, 17.594], [7.076, 9.08, 15.5], [2.184, 8.466, 17.604], [8.956, 6.75, 16.242], [0.089, 9.151, 16.335], [2.339, 6.781, 16.932], [6.177, 10.526, 9.764], [2.849, 0.511, 17.457], [1.292, 2.961, 15.671], [1.368, 2.627, 17.486], [-0.063, 9.113, 11.807], [7.134, 2.896, 16.647], [10.045, 5.978, 14.674], [1.061, 1.044, 15.418], [7.066, 2.251, 19.335], [8.379, 9.036, 17.605], [7.38, 1.13, 16.621], [0.134, 7.314, 19.28], [1.061, 6.74, 15.633], [7.123, 7.727, 19.595], [8.846, 8.57, 15.869], [7.1, 3.582, 14.962], [6.268, 9.861, 17.094]]}, "run_times": ["melt and quench of 2 cells with the learned potential PET-MAD, 64 runs (171 atoms): 2,325 to 6,696 s each on 4 vCPUs (AMD EPYC, Intel Xeon).", "r²SCAN relaxation, 127 runs (171 atoms): 141 to 1,203 s each on 16 vCPUs (AMD EPYC, Intel Xeon).", "HSE06 single point, 4 runs (171 atoms): 728 to 1,085 s each on 16 vCPUs (AMD EPYC, Intel Xeon)."]}